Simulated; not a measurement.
{"formula": "MnNi5Si", "space_group": "P4/mmm", "property": "magnetic ground state among collinear orders", "method": {"name": "r²SCAN", "program": "dft", "known_error": "On metals of V to Ni other than oxides and halides in our tests, it told rightly whether a magnet has a net moment or is an antiferromagnet in 82 of 96, made strong magnets' net moments 14% too large on average, and gave moments to 13 of 22 that have no magnetic order. Its competing phases and elements may have used any of our builds. Put on one zero, their energies agreed within 0.13 meV per atom in nine of ten, but about one magnetic run in fifty ended in another state."}, "notes": ["The moments are spins alone, and a site's is that within a sphere whose radius is about 0.4 of its atom's shortest bond.", "A label such as Ni1 counts that element's sites, in the structure's order.", "Moments that are too large can reverse the polarisation's sign, as they do in iron.", "In our tests r²SCAN made most magnetic metals' net moments too large, a few by over half. A weak moment can be several times too large, and even a large one may not be real."], "caution": "Some of these results are doubtful; see the notes after them.", "structure": {"cell": {"a": 3.584, "c": 6.297}, "sites": [["Mn", "1a", 0, 0, 0], ["Ni", "1c", 0.5, 0.5, 0], ["Ni", "4i", 0, 0.5, 0.2824], ["Si", "1d", 0.5, 0.5, 0.5]], "relaxed_in": "r²SCAN", "starting_structure": "a calculated one from the Alexandria database"}, "values": {"magnetic_order": "ferromagnetic", "kind_of_order_is_decided_in_this_method": true, "net_moment_μB_per_formula_unit": 4.65, "magnetisation_T": 0.67, "site_moments_μB": {"Mn": 3.58, "Ni1": 0.45, "Ni2": 0.22, "Si": -0.05}, "spin_polarisation_at_fermi_level_percent": -38, "list_of_orders": [{"order": "parallel spins", "energy_meV_per_magnetic_atom": 0}, {"order": "spins opposed in none of the Mn–Mn pairs at 3.58 Å and all at 6.32 Å", "energy_meV_per_magnetic_atom": 12.4}, {"order": "spins opposed in 1/4 of the Mn–Mn pairs at 3.58 Å and none at 6.32 Å", "energy_meV_per_magnetic_atom": 109}, {"order": "spins opposed in half of the Mn–Mn pairs at 3.58 Å and none at 6.32 Å", "energy_meV_per_magnetic_atom": 172}, {"order": "spins opposed in all of the Mn–Mn pairs at 3.58 Å and all at 6.32 Å", "energy_meV_per_magnetic_atom": 195}]}, "ground_state": {"method": "r²SCAN", "program": "dft", "energy_above_hull_meV_per_atom": 119}, "notes_on_the_results": {"notes": ["By their coarse meshes of k-points, the list's energies can be several meV off.", "The polarisation is averaged over about 0.1 eV, and is negative since it favours the minority spin.", "This is the lowest state found from eight collinear starts. The list's distances and energies, per Mn, are from rougher runs with fewer k-points, on the structure relaxed from parallel spins. With the two compared states relaxed and with the full k-points, the best other state lies 8.1 meV per Mn higher. The list leaves out further states, from +180 up."]}}